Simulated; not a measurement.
{"formula": "Y3MgAl", "space_group": "Cmcm", "property": "plasma frequency and Fermi velocity", "method": {"name": "r²SCAN", "program": "The DFT code and BoltzTraP2 26.3.1", "known_error": "In our tests on 28 metals, its plasma frequencies missed the measured ones by 13% in the median and were mostly too high, most of all in the magnets Fe and FeSn, at 1.7 and 2.6 times the measured."}, "notes": ["BoltzTraP2 interpolated the bands from 2147 irreducible k-points. The sums over the Fermi surface are at 300 K, without spin–orbit coupling, averaged over magnetic domains. The plasma frequency is Drude's, unscreened. All electrons are taken to have one mean free path λ, which isn't calculated. Correlations that make electrons heavier are left out.", "These are the figures of the magnetic order that is given, and can change much with that order.", "The remaining notes are on the crystal's structure and ground state.", "r²SCAN can give a metal moments that are too large, or that the real one lacks, and can choose the wrong order."], "structure": {"cell": {"a": 5.183, "b": 19.954, "c": 5.215}, "sites": [["Y", "4c", 0, 0.0628, 0.25], ["Y", "4c", 0, 0.25, 0.25], ["Y", "4c", 0, 0.4372, 0.25], ["Mg", "4c", 0, 0.8429, 0.25], ["Al", "4c", 0, 0.6591, 0.25]], "relaxed_in": "r²SCAN", "starting_structure": "a calculated one from the Alexandria database"}, "values": {"plasma_frequency_eV": 1.55, "rms_fermi_velocity_1e5_m_per_s": 2.05, "resistivity_times_mean_free_path_1e-16_ohm_m2": 45.6, "lowest_plasma_frequency_eV": 1.36, "highest_plasma_frequency_eV": 1.87, "resistivity_times_mean_free_path_along_best_axis_1e-16_ohm_m2": 34.2, "resistivity_times_mean_free_path_along_worst_axis_1e-16_ohm_m2": 55.9}, "ground_state": {"method": "r²SCAN", "program": "dft", "energy_above_hull_meV_per_atom": 13, "magnetic_order": "antiferromagnetic"}, "notes_on_the_results": {"notes": ["The plasma frequency is 1.87 eV along c, 1.37 along a and 1.36 along b, with a root mean square of 1.55. On their own k-mesh, these sums have 0.59 states per eV and atom at the Fermi level.", "The resistivity times λ is 34.2 × 10⁻¹⁶ Ω m² along c, 53.8 along b and 55.9 along a, with a harmonic mean of 45.6."]}, "run_times": {"this_property": ["r²SCAN single point with band energies, 13 runs (20 atoms, 168 k-points, spin-polarised): from 53 s (bands at 46 k-points) to 2.7 min (bands at 320 k-points) on 16 vCPUs (AMD EPYC), summing to 24 min.", "BoltzTraP2, band interpolation and Boltzmann transport, 5 runs (20 atoms, 20 bands): from 4 s (46 irreducible k-points) to 44 s (2,147 irreducible k-points) on 4 vCPUs (AMD EPYC), summing to 68 s.", "Together these used 6.6 vCPU-hours."]}}